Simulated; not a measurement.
{"formula": "Eu4Ge4O11", "space_group": "Cmm2", "property": "relaxed structure and formation energy", "method": {"name": "r²SCAN", "program": "dft", "known_error": "On oxides and halides in our tests, it missed measured formation enthalpies by 0.07 eV per atom and volumes by 1% on average. Its competing phases and elements may have used any of our builds. Put on one zero, their energies agreed within 0.13 meV per atom in nine of ten, but about one magnetic run in fifty ended in another state."}, "notes": ["The hull is built from a list of measured and predicted phases of these elements, in the same method. Most of those were relaxed by a learned potential and then loosely by DFT, which in a few left the potential's cell as it was.", "The states at the Fermi level are averaged over about 0.1 eV.", "A label such as Eu1 counts that element's sites, in the structure's order.", "Our list of phases has no other structure of this formula, so none was compared.", "r²SCAN puts Eu's filled 4f levels too high, which narrows the gap of a compound of divalent Eu or closes it, and its volume can be 5% too small.", "Without a U, r²SCAN can turn an insulating oxide or halide with moments into a metal.", "r²SCAN can choose the wrong magnetic order in a metal."], "caution": "Some of these results are doubtful; see the notes after them.", "structure": {"cell": {"a": 7.37, "b": 7.963, "c": 7.822}, "sites": [["Eu", "4e", 0, 0.2432, 0], ["Eu", "4e", 0, 0.2469, 0.4984], ["Ge", "4d", 0.2514, 0, 0.7494], ["Ge", "4d", 0.2619, 0, 0.2511], ["O", "2a", 0, 0, 0.215], ["O", "2a", 0, 0, 0.8019], ["O", "2b", 0, 0.5, 0.6927], ["O", "4c", 0.25, 0.25, 0.2509], ["O", "4c", 0.25, 0.25, 0.7494], ["O", "4d", 0.2021, 0, 0.5178], ["O", "4d", 0.2936, 0, 0.9828]], "relaxed_in": "r²SCAN", "before_relaxation": {"source": "a calculated one from the Open Quantum Materials Database", "space_group": "P1", "cell": {"a": 5.287, "b": 5.322, "c": 7.647, "alpha": 90.86, "beta": 90.2, "gamma": 92.65}, "sites": [["Eu", "1a", 0, 0, 0], ["Eu", "1a", 0.0132, 0.9976, 0.4883], ["Eu", "1a", 0.4874, 0.5079, 0.9998], ["Eu", "1a", 0.5048, 0.5061, 0.488], ["Ge", "1a", 0.0032, 0.5046, 0.2431], ["Ge", "1a", 0.4823, 0.983, 0.7463], ["Ge", "1a", 0.5077, 0.0081, 0.2432], ["Ge", "1a", 0.9771, 0.4814, 0.7399], ["O", "1a", 0.0388, 0.5475, 0.481], ["O", "1a", 0.2365, 0.7818, 0.2105], ["O", "1a", 0.2428, 0.7346, 0.7776], ["O", "1a", 0.2839, 0.279, 0.2479], ["O", "1a", 0.2929, 0.2549, 0.7359], ["O", "1a", 0.4868, 0.977, 0.495], ["O", "1a", 0.5345, 0.0471, 0.992], ["O", "1a", 0.7314, 0.7374, 0.238], ["O", "1a", 0.7659, 0.8106, 0.7435], ["O", "1a", 0.7788, 0.2312, 0.2819], ["O", "1a", 0.9741, 0.4643, 0.0044]]}}, "values": {"formation_energy_eV_per_atom": -2.345, "energy_above_hull_meV_per_atom": 149, "cohesive_energy_eV_per_atom": 5.27, "band_gap_eV": 0.0, "states_at_fermi_level_per_eV_per_atom": 0.97, "unenhanced_sommerfeld_coefficient_mJ_per_K2_per_mol_of_atoms": 2.29, "density_g_per_cm3": 7.77, "volume_Å3_per_atom": 12.08, "magnetic_order": "ferromagnetic", "kind_of_order_is_decided_in_this_method": false, "net_moment_μB_per_formula_unit": 26.68, "dimensions_of_bonding": 3, "is_polar": true, "nearest_neighbours_Å": {"Ge–O": 1.85, "Eu–O": 2.47}, "neighbours": {"Eu1": "10 O at 2.48 to 2.91 Å [1 more O at 3.16 Å]", "Eu2": "10 O at 2.47 to 2.98 Å [1 more O at 3.08 Å]", "Ge1": "6 O at 1.85 to 1.99 Å [GeO₆ octahedron, angles 87 to 94°]", "Ge2": "5 O at 1.95 to 2.13 Å [GeO₅ square pyramid]", "O1": "2 Ge at 1.95 Å (163° apart) and 4 Eu (2 at 2.56 and 2 at 2.96 Å)", "O2 and O3": "2 Ge at 1.89 to 1.90 Å (153 to 155° apart) and 2 Eu at 2.48 to 2.52 Å", "O4 and O5": "2 Ge at 1.99 Å (180° apart) and 4 Eu at 2.67 to 2.69 Å", "O6 and O7": "2 Ge (1 at 1.85 and 1 at 2.11 to 2.13 Å) (157 to 164° apart) and 4 Eu (2 at 2.47 to 2.55 and 2 at 2.91 to 2.98 Å)"}, "shortest_distances_of_other_pairs_Å": {"Eu–Ge": 3.3, "Ge–Ge": 3.51, "Eu–Eu": 3.69}, "lowest_mixture_of_other_formulas": [{"formula": "Eu5Ge3O13", "space_group": "P6_3/m", "share_of_atoms": 0.884, "formation_energy_eV_per_atom": -2.723, "structure_is_by_analogy": true}, {"formula": "Ge", "share_of_atoms": 0.068}, {"formula": "GeO2", "space_group": "P4_2/mnm", "share_of_atoms": 0.047, "formation_energy_eV_per_atom": -1.818, "structure_is_from": "the Materials Project"}], "energy_above_that_mixture_meV_per_atom": 149}, "notes_on_the_results": {"notes": ["DFT reaches this structure both by itself and after a learned potential has taken the relaxation's first steps. No distortion of lower symmetry was looked for, except any that an order of spins or orbitals brings, so the crystal may be unstable against one.", "The crystal's relaxation began in space group P1 with 19 atoms in the primitive cell, and ended within 0.03 Å of the higher symmetry of space group Cmm2.", "Through its 10 O, Eu1 shares faces with 4 Eu and 4 Ge, edges with 2 Eu and 4 Ge, and corners with 9 Eu. Through its 10 O, Eu2 shares faces with 5 Eu and 4 Ge, edges with 1 Eu and 4 Ge, and corners with 9 Eu. Through its 6 O, Ge1 shares faces with 4 Eu, edges with 4 Eu, and corners with 6 Ge (Ge–O–Ge 153 to 180°). Through its 5 O, Ge2 shares faces with 4 Eu, edges with 4 Eu, and corners with 5 Ge (Ge–O–Ge 157 to 180°).", "The formation energy is relative to distorted bcc Eu (antiferromagnetic in r²SCAN), diamond Ge and O₂ molecules.", "The magnetic order is undecided, since the lowest states are too close to rank with confidence."]}, "run_times": {"relaxation_and_ground_state": ["The learned potential PET-OMat, first guess at the structure, which DFT may not use (19 atoms): 19 s on 4 vCPUs (AMD EPYC).", "r²SCAN single point, 33 runs (spin-polarised): from 20 s (19 atoms, 96 k-points, light settings) to 99 s (38 atoms, 48 k-points, light settings) on 16 vCPUs (Intel Xeon), summing to 21 min.", "r²SCAN relaxation, 12 runs (spin-polarised): from 72 s (19 atoms, 64 k-points, 9 steps) to 16 min (19 atoms, 168 k-points, 12 steps) on 16 vCPUs (Intel Xeon), summing to 64 min.", "r²SCAN single point with band energies (19 atoms, 392 k-points, bands at 436 k-points, spin-polarised): 3.1 min on 16 vCPUs (AMD EPYC).", "Together these used 23 vCPU-hours."]}}